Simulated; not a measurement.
{"formula": "Sc2Ti4Ga3C3", "space_group": "C2/c", "property": "Bader charges", "method": {"name": "r²SCAN, with Bader's analysis of the density", "program": "our DFT code", "known_error": "In our tests on over 100 crystals, our DFT code's and VASP's mean charges of an element differed by 0.01 e in the median, and by about 0.3 e at most, in perchlorates, where our DFT code's match a calculation with all the electrons."}, "notes": ["A Bader charge is not an oxidation state: in a salt it's usually smaller, and in an alloy it also counts how the atoms share the space.", "Our own script averages the atoms' charges, and gives any maximum of the density on a bond between two like atoms of a non-metal or metalloid to those atoms.", "Electrons between the atoms, as in an electride, count as an atom's unless the density has a maximum there."], "structure": {"cell": {"a": 9.399, "b": 5.43, "c": 13.879, "beta": 103.33}, "sites": [["Sc", "8f", 0.0458, 0.0815, 0.8953], ["Ti", "8f", 0.1102, 0.4104, 0.0806], ["Ti", "8f", 0.2258, 0.4191, 0.4194], ["Ga", "4e", 0, 0.4554, 0.25], ["Ga", "8f", 0.2297, 0.1448, 0.2506], ["C", "4c", 0.25, 0.25, 0], ["C", "8f", 0.0855, 0.2564, 0.5001]], "relaxed_in": "r²SCAN", "starting_structure": "a calculated one from the Open Quantum Materials Database"}, "values": {"mean_charges_e": {"Sc": 1.63, "Ti": 1.51, "Ga": -1.04, "C": -2.07}, "mean_basin_volumes_Å3": {"Sc": 11.1, "Ti": 9.7, "Ga": 23.0, "C": 14.1}}, "ground_state": {"method": "r²SCAN", "program": "our DFT code", "energy_above_hull_meV_per_atom": 18, "magnetic_order": "none"}, "run_times": {"this_property": ["Our DFT code, r²SCAN single point with Bader charges (24 atoms, 300 k-points): 50 s on 16 vCPUs (Intel Xeon)."]}}